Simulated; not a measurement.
{"material": "amorphous Hf₇₆Y₁₆Al₈ oxide", "family": "amorphous high-κ oxides", "design": {"base": "Hf", "second": "Al", "second_percent": 8, "third": "Y", "third_percent": 16, "fourth": null, "fourth_percent": 0, "nitrogen": 0}, "nominal_atomic_percent": {"Al": 2.78, "Hf": 26.39, "O": 65.28, "Y": 5.56}, "method": "One cell of this glass, which learned potentials quenched from the melt and DFT then relaxed. One cell's values scatter about the glass's. Springs kept the hot anions from pairing. So fast a quench leaves more disorder than a real glass has, and the composition may really crystallise or unmix. VASP then calculated the cells in r²SCAN+rVV10 at one k-point, without spin. A cell counts as relaxed if no force is over 0.15 eV/Å. A learned potential proposes how the ions follow a strain or a field, and directions in which it slides are pinned. That can leave one cell's modulus a fifth too high. The moduli are Voigt's averages, an upper bound. Neighbours are counted within 1.32 times the cation's usual distance to its three nearest anions, and their means are over the cations. The mean bond length averages each kind of bond's median. The formation energy is from the elements' crystals and molecules, whose runs had their own cutoff and k-meshes, with no correction. The electrons' responses are plain r²SCAN's. The spectrum is of independent electrons on a finer mesh, with the empty bands raised by HSE06's shift. Tauc's line is fitted where α is 30,000 to 200,000 per cm, and no gap is given where it ends well below the cells' lowest transitions. The index is at 633 nm, from ε∞ in a finite field, with that spectrum's dispersion.", "check_against_measurements": {"summary": "Against measurements on dense films and bulk glasses of oxides and oxynitrides, this method's mean error, and its root-mean-square error in a change, were: density 1% low and 5% (45 cases); Young's modulus 18% low and 21% (29 cases); index 1% high and 3% (34 cases); dielectric constant κ 3% low and 37% (76 cases); Tauc gap 13% low and 23% (31 cases, and 1 with no value). Over amorphous materials of all sorts, they were 1% high and 2% for 50 bond lengths, and 1% high and 13% for 53 coordination numbers. No formation energy or thermal conductivity was compared.", "properties": {"density": {"bar": "met", "least_change_taken_as_resolved": "12%"}, "Young's modulus": {"bar": "missed, with an error in a change of 21% (23% among films), against a bar of 11% and 64% for predicting no change", "least_change_taken_as_resolved": "26%"}, "refractive index": {"bar": "missed, with an error in a change of 4.1% among films, against a bar of 3.5% and 19% for predicting no change", "least_change_taken_as_resolved": "7%"}, "dielectric constant κ": {"bar": "missed, with an error in a change of 37% (45% among films), against a bar of 15% and 90% for predicting no change", "least_change_taken_as_resolved": "57%"}, "Tauc gap": {"bar": "missed, with an error in a change of 23%, against a bar of 9% and 39% for predicting no change", "least_change_taken_as_resolved": "26%"}, "mean bond length": {"bar": "missed, with an error in a change of 2.7% among films, against a bar of 2% and 22% for predicting no change", "least_change_taken_as_resolved": "4%"}, "mean coordination number": {"bar": "missed, with an error in a change of 13% (15% among films), against a bar of 10% and 69% for predicting no change", "least_change_taken_as_resolved": "17%"}}}, "atoms_in_the_cell": {"Al": 3, "Hf": 26, "O": 64, "Y": 5}, "density_g_per_cm3": 8.219, "youngs_modulus_gpa": 129.172, "mean_coordination": 6.088, "mean_bond_length_angstrom": 2.111, "formation_energy_ev_per_atom": -3.693, "static_dielectric_constant": 15.953, "refractive_index": 2.018, "tauc_gap_ev": 5.393, "bulk_modulus_gpa": 128.268, "shear_modulus_gpa": 48.482, "electronic_dielectric_constant": 3.96, "hse06_gap_between_levels_at_gamma_ev": 5.292, "failures": [], "structure_from_the_learned_potential": {"cubic_cell_side_angstrom": 10.783, "positions_angstrom": {"Al": [[5.858, 6.851, 6.403], [2.864, 9.02, 8.404], [8.643, 7.858, 4.617]], "Hf": [[8.812, 6.889, 10.021], [5.018, 0.905, 9.542], [8.225, 5.392, 7.16], [5.619, 9.87, 6.729], [10.132, 3.975, 4.684], [4.371, 7.007, 4.027], [4.253, 2.451, 3.656], [2.29, 1.495, 0.858], [1.562, 2.885, 6.505], [6.868, 8.185, 1.811], [2.21, 4.74, 2.286], [2.974, 0.152, 5.652], [5.073, 5.705, 0.762], [0.374, 0.66, 8.545], [9.837, 5.702, 2.111], [0.447, 9.683, 0.889], [10.393, 8.501, 7.276], [6.595, 4.155, 3.091], [2.962, 4.039, 9.66], [7.059, 3.437, 10.18], [6.609, 0.098, 3.629], [1.365, 6.808, 10.476], [8.233, 10.563, 9.536], [3.733, 9.464, 1.466], [5.924, 8.429, 9.654], [9.02, 1.401, 1.191]], "O": [[4.145, 9.697, 9.478], [0.12, 2.205, 5.056], [6.17, 2.142, 2.898], [3.327, 2.066, 9.723], [6.705, 6.662, 10.376], [2.592, 2.628, 2.585], [2.598, 5.897, 3.873], [1.202, 0.373, 10.312], [4.217, 0.621, 0.745], [4.238, 6.217, 5.912], [5.487, 8.257, 5.188], [8.528, 4.438, 3.332], [5.966, 6.45, 2.773], [3.117, 3.947, 7.568], [7.046, 1.389, 10.655], [8.565, 7.111, 1.332], [1.655, 0.894, 6.948], [4.515, 0.518, 4.248], [1.166, 9.488, 8.212], [3.004, 5.581, 0.474], [9.557, 10.359, 7.943], [3.198, 2.38, 5.395], [7.762, 8.869, 3.457], [6.06, 2.516, 8.666], [10.66, 9.16, 2.69], [9.834, 6.683, 3.92], [8.436, 0.811, 3.029], [4.852, 7.791, 0.689], [1.026, 7.577, 6.204], [1.533, 10.083, 4.686], [6.921, 10.737, 5.537], [4.4, 4.426, 2.386], [6.836, 9.524, 0.274], [8.349, 4.687, 9.141], [2.128, 10.56, 1.94], [0.968, 6.473, 1.847], [4.613, 0.855, 7.215], [1.376, 5.216, 9.075], [8.718, 3.901, 6.091], [4.966, 4.434, 9.981], [6.427, 10.396, 8.574], [9.286, 10.276, 0.443], [7.672, 6.862, 5.78], [8.871, 3.325, 0.664], [2.157, 8.529, 0.45], [1.563, 3.412, 0.315], [6.647, 4.423, 1.106], [0.603, 2.697, 8.236], [0.31, 4.224, 2.89], [0.778, 4.663, 5.916], [3.538, 9.348, 6.754], [6.268, 5.244, 7.233], [9.612, 6.722, 7.973], [5.762, 8.009, 7.711], [0.081, 1.177, 1.819], [9.672, 9.019, 5.472], [3.242, 8.36, 3.177], [5.53, 9.583, 2.524], [5.475, 3.77, 4.747], [2.71, 7.327, 8.816], [10.278, 5.648, 0.05], [9.518, 1.514, 9.655], [10.567, 8.109, 10.289], [8.077, 8.518, 9.12]], "Y": [[10.456, 0.169, 3.961], [10.407, 3.708, 9.856], [5.085, 3.253, 6.86], [1.112, 7.87, 3.961], [2.307, 6.077, 7.009]]}}, "structure_relaxed_by_dft": {"cubic_cell_side_angstrom": 10.774, "positions_angstrom": {"Al": [[5.859, 6.846, 6.396], [2.865, 9.005, 8.388], [8.641, 7.86, 4.614]], "Hf": [[8.803, 6.873, 10.009], [5.014, 0.897, 9.556], [8.217, 5.389, 7.148], [5.617, 9.866, 6.722], [10.131, 3.968, 4.677], [4.374, 6.992, 4.023], [4.262, 2.453, 3.659], [2.275, 1.495, 0.866], [1.563, 2.876, 6.502], [6.866, 8.177, 1.804], [2.208, 4.731, 2.278], [2.973, 0.148, 5.644], [5.057, 5.7, 0.753], [0.375, 0.657, 8.539], [9.834, 5.708, 2.107], [0.434, 9.674, 0.879], [10.393, 8.499, 7.273], [6.596, 4.163, 3.087], [2.95, 4.03, 9.643], [7.055, 3.439, 10.169], [6.598, 0.093, 3.632], [1.367, 6.806, 10.471], [8.216, 10.554, 9.529], [3.719, 9.453, 1.475], [5.908, 8.418, 9.646], [9.004, 1.405, 1.193]], "O": [[4.132, 9.694, 9.459], [0.115, 2.195, 5.047], [6.175, 2.144, 2.908], [3.325, 2.063, 9.727], [6.7, 6.652, 10.393], [2.601, 2.624, 2.582], [2.595, 5.891, 3.871], [1.192, 0.379, 10.309], [4.21, 0.614, 0.756], [4.243, 6.208, 5.908], [5.485, 8.252, 5.173], [8.528, 4.44, 3.317], [5.974, 6.44, 2.753], [3.116, 3.936, 7.559], [7.046, 1.389, 10.661], [8.573, 7.119, 1.325], [1.62, 0.879, 6.913], [4.525, 0.512, 4.25], [1.172, 9.484, 8.221], [2.997, 5.58, 0.468], [9.551, 10.336, 7.949], [3.198, 2.378, 5.391], [7.76, 8.865, 3.452], [6.054, 2.501, 8.669], [10.651, 9.149, 2.682], [9.826, 6.676, 3.927], [8.429, 0.804, 3.028], [4.841, 7.787, 0.683], [1.035, 7.579, 6.201], [1.533, 10.066, 4.676], [6.93, 10.731, 5.539], [4.387, 4.436, 2.39], [6.814, 9.526, 0.262], [8.341, 4.702, 9.131], [2.112, 10.551, 1.941], [0.972, 6.473, 1.846], [4.596, 0.851, 7.201], [1.368, 5.218, 9.063], [8.711, 3.889, 6.087], [4.952, 4.439, 9.955], [6.412, 10.385, 8.569], [9.268, 10.273, 0.444], [7.665, 6.862, 5.769], [8.851, 3.333, 0.658], [2.154, 8.526, 0.446], [1.558, 3.421, 0.329], [6.612, 4.393, 1.104], [0.662, 2.691, 8.265], [0.317, 4.226, 2.892], [0.774, 4.654, 5.918], [3.532, 9.333, 6.74], [6.261, 5.243, 7.234], [9.602, 6.728, 7.956], [5.77, 8.003, 7.7], [0.08, 1.183, 1.808], [9.666, 9.023, 5.471], [3.244, 8.347, 3.171], [5.53, 9.572, 2.515], [5.471, 3.782, 4.738], [2.723, 7.316, 8.811], [10.277, 5.645, 0.051], [9.502, 1.52, 9.639], [10.557, 8.105, 10.271], [8.059, 8.505, 9.128]], "Y": [[10.436, 0.159, 3.971], [10.401, 3.705, 9.85], [5.089, 3.247, 6.858], [1.121, 7.865, 3.953], [2.305, 6.067, 6.999]]}}, "run_times": ["melt and quench on the learned potential PET-MAD-S 1.6 (with VASP's single points, to correct its pressure), 6 runs (98 atoms): 5,998 to 8,536 s each on 4 vCPUs (AMD EPYC).", "r²SCAN+rVV10 relaxation in VASP, 6 runs (98 atoms): 480 to 956 s each on 16 vCPUs (AMD EPYC).", "r²SCAN response to a field in VASP, 4 runs (98 atoms): 788 to 2,147 s each on 16 vCPUs (AMD EPYC, Intel Xeon).", "r²SCAN+rVV10 force constants in VASP, 4 runs (98 atoms): 726 to 1,003 s each on 16 vCPUs (AMD EPYC, Intel Xeon).", "r²SCAN+rVV10 elastic constants in VASP, 6 runs (98 atoms): 943 to 1,438 s each on 16 vCPUs (AMD EPYC).", "HSE06 levels in VASP, 4 runs (98 atoms): 186 to 471 s each on 16 vCPUs (AMD EPYC, Intel Xeon).", "r²SCAN optical spectrum in VASP, 4 runs (98 atoms): 691 to 908 s each on 16 vCPUs (AMD EPYC)."]}